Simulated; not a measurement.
{"formula": "SrNiRu2O8", "space_group": "C2/m", "property": "vacancy", "of": {"defect": "Ru vacancy", "charge": 0}, "method": {"name": "r²SCAN+U (U = 2.4 eV on Ni) supercell, relaxed in a fixed cell", "program": "dft", "known_error": ""}, "notes": ["Only the neutral defect was calculated, though in a crystal with a gap a charged one may cost less.", "The remaining notes are on the crystal's structure and ground state.", "r²SCAN+U can choose the wrong magnetic order, or give one to a crystal that really has none."], "caution": "The crystal's structure or ground state is in some doubt; see the notes after the results.", "structure": {"cell": {"a": 8.348, "b": 5.755, "c": 7.321, "beta": 94.07}, "sites": [["Sr", "2a", 0, 0, 0], ["Ni", "2c", 0, 0, 0.5], ["Ru", "4i", 0.3792, 0, 0.7126], ["O", "4i", 0.2374, 0, 0.5249], ["O", "4i", 0.2962, 0, 0.9275], ["O", "8j", 0.0051, 0.2391, 0.2926]], "relaxed_in": "r²SCAN+U (U = 2.4 eV on Ni)", "starting_structure": "a calculated one from the Alexandria database"}, "values": {"formation_energy_with_its_atom_put_in_its_element_eV": null, "element_as": null, "change_of_net_moment_muB": null}, "ground_state": {"method": "r²SCAN+U", "program": "dft", "energy_above_hull_meV_per_atom": 102, "magnetic_order": "antiferromagnetic"}, "notes_on_the_results": {"notes": ["Its energy isn't settled. Of the 61 atoms over 5.1 Å away, it moves 2 by more than the 0.5 Å that is allowed. The largest such move is O's 0.53 Å, so the supercell may be too small for it, or the crystal unstable. The crystal itself has a lower form, into which the defect lets it relax. With the atom put back, the supercell of 96 atoms relaxes to 9 meV per atom under the crystal, or 0.90 eV in all. There O has moved furthest, by 0.38 Å, and to within 0.1 Å the space group is C2/c. In a supercell of 96 atoms that repeats every 10.1 Å, the calculation gave 6.24 eV for the vacancy, against hcp Ru (space group P6_3/mmc). The vacancy is set against the supercell relaxed without it, which lies 0.90 eV under the undistorted crystal. A lone vacancy's energy in this crystal may be very different, so nothing here counts as a value. A learned potential (PET-OMat) finds the crystal itself ready to distort, as DFT does, so DFT started from the undistorted crystal. There was no general search for other minima, and one may be lower. Five further starting structures for DFT had a new bond or two between the vacancy's anions, or one anion moved into the empty site. One of the first kind gave the lowest form. Its lead over the other forms may include the crystal's own gain.", "The remaining notes are on the crystal's structure and ground state.", "The crystal has moments on Ru, which has no U, and in our tests on such compounds the gap in r²SCAN+U was typically a third of HSE06's.", "The ground state leaves out spin–orbit coupling, which is strong on Ru, and can change or remove the moments, and with them the order and any gap."]}, "run_times": {"this_property": ["The learned potential PET-OMat, relaxations of a supercell with a vacancy (95 atoms, 1 defect position): 3.5 min on 16 vCPUs (AMD EPYC).", "r²SCAN+U relaxation in a fixed cell, 22 runs (9 k-points, spin-polarised): from 3.4 min (96 atoms, 7 steps) to 25 min (95 atoms, 37 steps) on 16 vCPUs, summing to 3.7 h.", "r²SCAN+U single point, 5 runs (spin-polarised): from 10 s (24 atoms, 36 k-points) to 5.4 min (95 atoms, 36 k-points) on 16 vCPUs (AMD EPYC), summing to 16 min.", "Together these used 64 vCPU-hours.", "Its runs, timed or not, include those on the perfect crystal, but not any shared ones behind its element's energy."]}}